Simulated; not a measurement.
{"formula": "Sr9In4N", "space_group": "I4/m", "property": "relaxed structure and formation energy", "method": {"name": "r²SCAN", "program": "dft", "known_error": "On alloys and other crystals with few anions or none in our tests, it missed measured formation enthalpies by 0.05 eV per atom and volumes by 1.5% on average. Its competing phases and elements may have used any of our builds. Put on one zero, their energies agreed within 0.13 meV per atom in nine of ten, but about one magnetic run in fifty ended in another state."}, "notes": ["A learned potential took the relaxation's first steps, and DFT finished it. No distortion of lower symmetry was looked for, except any that an order of spins or orbitals brings, so the crystal may be unstable against one.", "The hull is built from a list of measured and predicted phases of these elements, in the same method. Most of those were relaxed by a learned potential and then loosely by DFT, which in a few left the potential's cell as it was.", "The states at the Fermi level are averaged over about 0.1 eV.", "A label such as Sr1 counts that element's sites, in the structure's order.", "The formation energy is relative to fcc Sr (ferromagnetic in r²SCAN, unlike the real metal; the moments lower that metal by about 8 meV per Sr atom), tetragonal In and N₂ molecules.", "Our list of phases has no other structure of this formula, so none was compared."], "caution": "Some of these results are doubtful; see the notes after them.", "structure": {"cell": {"a": 13.411, "c": 5.657}, "sites": [["Sr", "2a", 0, 0, 0], ["Sr", "8h", 0.1079, 0.3655, 0], ["Sr", "8h", 0.3335, 0.5885, 0], ["In", "8h", 0.1161, 0.7578, 0], ["N", "2b", 0, 0, 0.5]], "relaxed_in": "r²SCAN", "before_relaxation": {"source": "a calculated one, made by putting other elements into a structure from the Materials Project or the Crystallography Open Database and relaxing it with the learned potential PET-OMat", "space_group": "I4/m", "cell": {"a": 13.409, "c": 5.689}, "sites": [["Sr", "2a", 0, 0, 0], ["Sr", "8h", 0.1054, 0.3678, 0], ["Sr", "8h", 0.3327, 0.5883, 0], ["In", "8h", 0.1224, 0.7566, 0], ["N", "2b", 0, 0, 0.5]]}}, "values": {"formation_energy_eV_per_atom": -0.493, "energy_above_hull_meV_per_atom": 26, "cohesive_energy_eV_per_atom": 2.67, "band_gap_eV": 0.0, "states_at_fermi_level_per_eV_per_atom": 0.82, "unenhanced_sommerfeld_coefficient_mJ_per_K2_per_mol_of_atoms": 1.93, "density_g_per_cm3": 4.12, "volume_Å3_per_atom": 36.34, "magnetic_order": "antiferromagnetic", "kind_of_order_is_decided_in_this_method": false, "net_moment_μB_per_formula_unit": 0.0, "dimensions_of_bonding": 3, "is_polar": false, "nearest_neighbours_Å": {"Sr–N": 2.53, "Sr–In": 3.43}, "neighbours": {"Sr1": "2 N at 2.83 Å (180° apart) and 4 In at 3.60 Å", "Sr2": "4 In (1 at 3.43, 2 at 3.48 and 1 at 3.80 Å) and 8 Sr at 3.90 to 4.32 Å", "Sr3": "1 N at 2.53 Å, 5 In (2 at 3.56, 1 at 3.70 and 2 at 4.07 Å) and 8 Sr at 3.58 to 4.25 Å", "In": "10 Sr at 3.43 to 4.07 Å", "N": "6 Sr (4 at 2.53 and 2 at 2.83 Å) [NSr₆ octahedron, uneven bonds]"}, "lowest_mixture_of_other_formulas": [{"formula": "Sr4In2N", "space_group": "I4_1/amd", "share_of_atoms": 0.5, "formation_energy_eV_per_atom": -0.646, "structure_is_from": "the Materials Project"}, {"formula": "Sr28In11", "space_group": "Imm2", "share_of_atoms": 0.484, "formation_energy_eV_per_atom": -0.388, "structure_is_from": "the Materials Project"}, {"formula": "Sr3In2", "space_group": "C2/c", "share_of_atoms": 0.015, "formation_energy_eV_per_atom": -0.484, "structure_is_by_analogy": true}], "energy_above_that_mixture_meV_per_atom": 26}, "notes_on_the_results": {"notes": ["The magnetic order is undecided, since the lowest states are too close to rank with confidence. Only some starts reach its moments, and DFT often gives such a metal moments that the real one lacks, so this one's may not be real."]}, "run_times": {"relaxation_and_ground_state": ["The learned potential PET-MAD, first guess at the structure, which DFT may not use (14 atoms): 12 s on 4 vCPUs (AMD EPYC).", "r²SCAN single point, 2 runs (14 atoms): 16 s (81 k-points, light settings) and 36 s (24 k-points, spin-polarised) on 4 vCPUs (AMD EPYC).", "r²SCAN single point, 13 runs (spin-polarised, light settings): from 13 s (14 atoms, 81 k-points) to 2.5 min (28 atoms, 48 k-points) on 16 vCPUs (AMD EPYC), summing to 8.3 min.", "r²SCAN relaxation, 5 runs: from 13 s (14 atoms, 81 k-points, 5 steps) to 66 s (28 atoms, 90 k-points, spin-polarised, 4 steps) on 16 vCPUs, summing to 2.7 min.", "r²SCAN single point with band energies (28 atoms, 90 k-points, bands at 53 k-points, spin-polarised): 79 s on 16 vCPUs (AMD EPYC).", "Together these used 3.4 vCPU-hours."]}}